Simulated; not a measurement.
{"formula": "SrCaMgP2", "space_group": "Cmc2_1", "property": "Pockels effect", "method": {"name": "r²SCAN perturbation theory for χ⁽²⁾, the Raman tensors and the Born charges, and r²SCAN+rVV10 finite displacements for the vibrations at Γ, in a clamped cell at 0 K and at low optical frequency", "program": "The DFT code, with our own scripts for combining those by Veithen, Gonze and Ghosez's formula", "known_error": "In our tests on three crystals whose gaps in r²SCAN are under 1.5 eV, CdSe's r was 0.9 times the measured one, GaAs's 1.4 times, and CuCl's had the wrong sign."}, "notes": ["r is in Voigt's notation, with x, y and z along a, b and c. Symmetry gives the entries that aren't listed, and all change sign in the inverted crystal.", "Each largest value is over all polarisations of the light and directions of the field. The field's sense, which isn't given, is the one that makes r positive, and its parts' signs follow that.", "A field E changes the refractive index n by −n³rE/2.", "The remaining notes are on the crystal's structure and ground state.", "The gap in r²SCAN+rVV10 is typically 20 to 30% too narrow, by our tests."], "structure": {"cell": {"a": 4.263, "b": 16.576, "c": 6.967}, "sites": [["Sr", "4a", 0, 0.2002, 0], ["Ca", "4a", 0, 0.0303, 0.3127], ["Mg", "4a", 0, 0.4048, 0.1521], ["P", "4a", 0, 0.1683, 0.5574], ["P", "4a", 0, 0.4431, 0.5201]], "relaxed_in": "r²SCAN+rVV10", "starting_structure": "a calculated one from the Open Quantum Materials Database"}, "values": {"largest_r_pm_per_V": 2.1, "largest_n3r_pm_per_V": 39.0, "largest_n3r_over_the_permittivity_along_the_field_pm_per_V": 2.48, "of_the_largest_r": {"light_polarised": "along b", "field": "along c", "electrons_part_pm_per_V": 0.64, "ions_part_pm_per_V": 1.45, "clamped_permittivity_along_the_field": 15.7, "vibrations_that_give_most": [{"frequency_cm-1": 185, "part_pm_per_V": 1.17, "kinetic_energy": "58% on P, 15% on Sr, 14% on Ca and 13% on Mg"}, {"frequency_cm-1": 249, "part_pm_per_V": -0.59, "kinetic_energy": "73% on P and 22% on Mg"}, {"frequency_cm-1": 91, "part_pm_per_V": 0.49, "kinetic_energy": "64% on Sr, 16% on P, 10% on Mg and 10% on Ca"}]}, "r_pm_per_V": {"r23": -2.1, "r33": 1.81, "r42": -1.37, "r13": -0.62, "r51": 0.47}, "electrons_parts_pm_per_V": {"r23": -0.64, "r33": 0.91, "r42": -0.63, "r13": 0.42, "r51": 0.43}, "ions_parts_pm_per_V": {"r23": -1.45, "r33": 0.9, "r42": -0.73, "r13": -1.04, "r51": 0.04}, "refractive_indices_for_light_polarised": {"along a": 2.671, "along b": 2.65, "along c": 2.665}}, "ground_state": {"method": "r²SCAN+rVV10", "program": "dft", "energy_above_hull_meV_per_atom": 0, "magnetic_order": "none"}, "notes_on_the_results": {"notes": ["The electrons' response keeps r²SCAN's own gap, which is about 1.4 eV on its k-mesh, though a mesh can miss the band edges. The cell is clamped, as above its acoustic resonances, so the part that a piezoelectric strain adds is left out.", "The product n³r is largest for about the same light and field as r.", "The ratio of n³r to the clamped permittivity along the field is largest for about the same light and field as r."]}, "run_times": {"this_property": ["r²SCAN DFPT Raman tensors and χ⁽²⁾ with their ground state (10 atoms, 48 k-points, 162-point k-mesh for the density and further k-points of its own for the field's response): 4.4 min on 16 vCPUs (AMD EPYC).", "r²SCAN+rVV10 finite-difference Γ-point phonons with their ground state (10 atoms, 60 k-points): 51 s on 16 vCPUs (AMD EPYC).", "r²SCAN DFPT permittivity and Born charges with their ground state (10 atoms, 60 k-points, 270-point k-mesh for the density and further k-points of its own for the field's response): 49 s on 16 vCPUs (AMD EPYC).", "Together these used 97 vCPU-minutes."]}}